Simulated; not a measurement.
{"formula": "Mg3Pt2Ga3", "space_group": "Cmcm", "property": "optical response and colour of a metal", "method": {"name": "r²SCAN", "program": "dft", "known_error": "In our tests on 21 metals, its reflectance near 633 nm missed the measured one by 4 percentage points in the median, but by 19 to 28 in copper, TiN and AuAl₂, and in an earlier test by 38 in VN."}, "notes": ["The spectrum is that of independent particles, without local fields or spin–orbit coupling. The free electrons' damping isn't calculated, but taken as 0.1 eV. The transitions between bands are smeared by 0.1 eV, and their lifetimes, which would smooth peaks and dips, are left out.", "A reflectance is a flat surface's at normal incidence, and the colour is that of its mirror reflection in daylight. They and ε are means over polarisations. The film is free-standing and has that mean ε, and the sunlight is AM1.5G. The sphere is far smaller than the wavelength, and a value for a range is a mean over photon energy. The dip is the lowest clear local minimum from 390 to 750 nm, and its place is only rough.", "The lowest plasmon is taken as the first energy at which ε₁ rises through zero with an ε₂ under 2, or under 5 if that zero is sharp. The strongest peak of energy loss can lie far higher. Over 8 eV ε₁ often grazes zero, so the plasmon can be many eV wide, and another zero could have counted. Its energy hasn't been tested against measurement."], "structure": {"cell": {"a": 3.998, "b": 9.706, "c": 14.707}, "sites": [["Mg", "4c", 0, 0.1495, 0.25], ["Mg", "8f", 0, 0.4324, 0.1165], ["Pt", "8f", 0, 0.2833, 0.6141], ["Ga", "4c", 0, 0.8692, 0.25], ["Ga", "8f", 0, 0.1297, 0.0303]], "relaxed_in": "r²SCAN", "starting_structure": "a calculated one from the Alexandria database"}, "values": {"unscreened_plasma_energy_of_free_electrons_eV": 5.3, "least_unscreened_plasma_energy_over_polarisations_eV": 4.06, "polarisation_of_plasmon_and_onset": "along a", "lowest_plasmon_eV": 14.63, "interband_onset_eV": null, "reflectance_percent": {"450 nm": 55, "550 nm": 71, "633 nm": 73, "650 nm": 74}, "permittivity_at_633_nm": {"ε1": -16, "ε2": 15}, "dip_in_reflectance": {"wavelength_nm": 420, "reflectance_percent": 47}, "interband_ε2": {"0.5 eV": 131, "0.75 eV": 80, "1 eV": 44, "1.25 eV": 29, "1.5 eV": 22, "2 eV": 14, "3 eV": 9.0, "5 eV": 5.0}, "plasmonic_quality_−ε1/ε2_at_633_nm": 1.0, "colour_CIELAB": {"L*": 87, "a*": -3, "b*": 12, "C*": 13}, "sunlight_absorbed_by_an_opaque_piece_percent": 27, "daylight_through_a_10_nm_film_percent": 30, "width_of_hyperbolic_range_eV": 0.0, "absorption_of_a_small_sphere_in_water_um2_per_um3": {"400 to 700 nm": 22, "700 to 1350 nm": 3.1}, "mean_interband_ε2_from_800_to_2500_nm": 55}, "ground_state": {"method": "r²SCAN", "program": "dft", "energy_above_hull_meV_per_atom": 59, "magnetic_order": "none"}, "notes_on_the_results": {"notes": ["The free electrons' plasma energy is 5.30 eV (6.2 along a, 4.1 along b and 5.4 along c). The plasmon is given for light polarised along a, where the crystal conducts best. With the transitions between bands, the lowest plasmon lies at 14.63 eV, where that polarisation's ε₁ rises through zero and ε₂, with the free electrons' part, is 0.86.", "Up to 8 eV, the mean ε₂ of the transitions between bands has a local peak of 11 at 3.3 eV. For light polarised along a, the ε₂ of the transitions between bands is already over 1 at 0.3 eV, the lowest energy that is looked at, so no onset is given. A clear window, in which it stays under 1 just above the plasmon, is looked for only where the plasmon lies under 5 eV.", "At 633 nm, depending on the polarisation, it reflects 75% along a, 68% along b and 77% along c, a contrast of 10 points by the unrounded values.", "Between 0.5 and 5 eV, a small sphere of it in water absorbs with its most prominent peak at 2.80 eV, where its cross-section for each volume is 39 μm² per μm³ and ε is −5.0 + 6.7i for the polarisation that absorbs most. By 5 eV that cross-section has risen further, to 105. The sphere's plasmon needs ε₁ near −3.5 and a small ε₂.", "From 2.87 eV to 3.19 eV, ε₁ is negative for one polarisation and positive for another. But to count as hyperbolic it has to be larger in size than ε₂ in both, and no such range is 0.05 eV wide. Within that stretch it comes nearest at 2.96 eV, where ε is −3.3 + 7.8i along a, 1.1 + 9.3i along b and −4.1 + 8.7i along c."]}, "run_times": {"this_property": ["r²SCAN single point with independent-particle optics (16 atoms, 288 k-points, 144-point k-mesh for the optics, 212 bands, k·p interpolation between the k-points): 74 s on 16 vCPUs (AMD EPYC)."]}}